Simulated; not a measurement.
{"formula": "CuIr5S8", "space_group": "F-43m", "property": "relaxed structure and formation energy", "method": {"name": "r²SCAN", "program": "dft", "known_error": "On compounds other than oxides and halides in our tests, it missed measured formation enthalpies by 0.06 eV per atom and volumes by 1.6% on average. Its competing phases and elements may have used any of our builds. Put on one zero, their energies agreed within 0.13 meV per atom in nine of ten, but about one magnetic run in fifty ended in another state."}, "notes": ["A learned potential took the relaxation's first steps, and DFT finished it. No distortion of lower symmetry was looked for, except any that an order of spins or orbitals brings, so the crystal may be unstable against one.", "The values with spin–orbit coupling rest on a further run, with no atom moved and the spins started along c. All the others leave it out.", "The hull is built from a list of measured and predicted phases of these elements, in the same method. Most of those were relaxed by a learned potential and then loosely by DFT, which in a few left the potential's cell as it was.", "In our tests the cohesive energies of 22 transition metals missed by 0.4 eV per atom on average, and a compound carries its elements' errors in proportion.", "The states at the Fermi level are averaged over about 0.1 eV.", "A label such as Ir1 counts that element's sites, in the structure's order.", "The formation energy is relative to fcc Cu, fcc Ir and orthorhombic S₈.", "Our list of phases has no other structure of this formula, so none was compared.", "The magnetic orders were compared without spin–orbit coupling, which is strong on Ir, and can change which is lowest.", "r²SCAN can give a metal moments that are too large, or that the real one lacks, and can choose the wrong order."], "caution": "Some of these results are doubtful; see the notes after them.", "structure": {"cell": {"a": 9.861}, "sites": [["Cu", "4a", 0, 0, 0], ["Ir", "4c", 0.25, 0.25, 0.25], ["Ir", "16e", 0.6262, 0.6262, 0.6262], ["S", "16e", 0.3852, 0.3852, 0.3852], ["S", "16e", 0.8653, 0.8653, 0.8653]], "relaxed_in": "r²SCAN", "before_relaxation": {"source": "a calculated one from the Alexandria database", "space_group": "F-43m", "cell": {"a": 9.912}, "sites": [["Cu", "4a", 0, 0, 0], ["Ir", "4c", 0.25, 0.25, 0.25], ["Ir", "16e", 0.6267, 0.6267, 0.6267], ["S", "16e", 0.3846, 0.3846, 0.3846], ["S", "16e", 0.8654, 0.8654, 0.8654]]}}, "values": {"formation_energy_eV_per_atom": -0.411, "energy_above_hull_meV_per_atom": 77, "cohesive_energy_eV_per_atom": 4.92, "band_gap_eV": 0.0, "states_at_fermi_level_per_eV_per_atom": 0.4, "unenhanced_sommerfeld_coefficient_mJ_per_K2_per_mol_of_atoms": 0.95, "density_g_per_cm3": 8.87, "volume_Å3_per_atom": 17.12, "magnetic_order": "ferromagnetic", "kind_of_order_is_decided_in_this_method": true, "net_moment_μB_per_formula_unit": 2.0, "formation_energy_with_spin_orbit_eV_per_atom": -0.412, "band_gap_with_spin_orbit_eV": 0.0, "states_at_fermi_level_with_spin_orbit_per_eV_per_atom": 0.44, "dimensions_of_bonding": 3, "is_polar": false, "nearest_neighbours_Å": {"Cu–S": 2.3, "Ir–S": 2.31}, "neighbours": {"Cu": "4 S at 2.30 Å [CuS₄ tetrahedron]", "Ir1": "4 S at 2.31 Å [IrS₄ tetrahedron]", "Ir2": "6 S (3 at 2.36 and 3 at 2.38 Å) [IrS₆ octahedron, angles 84 to 95°]", "S1": "4 Ir (1 at 2.31 and 3 at 2.38 Å)", "S2": "1 Cu at 2.30 Å and 3 Ir at 2.36 Å"}, "shortest_distances_of_other_pairs_Å": {"Ir–Ir": 3.45}, "lowest_mixture_of_other_formulas": [{"formula": "CuIr2S4", "space_group": "Fd-3m", "share_of_atoms": 0.5, "formation_energy_eV_per_atom": -0.495, "structure_is_from": "the Materials Project"}, {"formula": "Ir2S3", "space_group": "Pbcn", "share_of_atoms": 0.476, "formation_energy_eV_per_atom": -0.505, "structure_is_from": "the Materials Project"}, {"formula": "Ir", "share_of_atoms": 0.024}], "energy_above_that_mixture_meV_per_atom": 77}, "notes_on_the_results": {"notes": ["Through its 4 S, Cu shares corners with 12 Ir. Through its 4 S, Ir1 shares corners with 12 Ir (Ir–S–Ir 121°). Through its 6 S, Ir2 shares edges with 6 Ir, and corners with 3 Cu and 3 Ir (Ir–S–Ir 121°).", "The Ir ions lie on a symmetry axis and, by a rough count from the net moment, may have their d level partly filled. Uniform strains that split it led to no clearly lower state, but no run started from a Jahn–Teller distortion that alternates from ion to ion. So r²SCAN could have missed a gap that needs such a distortion, or an order of the orbitals or charges."]}, "run_times": {"relaxation_and_ground_state": ["The learned potential PET-MAD, first guess at the structure, which DFT may not use (14 atoms): 11 s on 4 vCPUs (AMD EPYC).", "r²SCAN single point, 15 runs (14 atoms): from 10 s (5×5×5 k-mesh, light settings) to 42 s (7×7×7 k-mesh, spin-polarised) on 4 vCPUs (Intel Xeon), summing to 5.1 min.", "r²SCAN single point, 7 runs (spin-polarised): from 18 s (14 atoms, 8×8×8 k-mesh) to 2.4 min (56 atoms, 128 k-points) on 16 vCPUs, summing to 6.3 min.", "r²SCAN relaxation, 7 runs: from 10 s (14 atoms, 6×6×6 k-mesh, 4 steps) to 76 s (56 atoms, 49 k-points, spin-polarised, 4 steps) on 16 vCPUs, summing to 3.6 min.", "r²SCAN relaxation (56 atoms, 49 k-points, spin-polarised, 5 steps): 38 min on 32 vCPUs (Intel Xeon).", "r²SCAN relaxation (28 atoms, 108 k-points, spin-polarised, 5 steps): 8.0 min on 16 vCPUs (Intel Xeon).", "r²SCAN single point, 2 runs (56 atoms, 98 k-points, spin-polarised): 11 to 12 min each on 32 vCPUs.", "r²SCAN single point, 2 runs (28 atoms, 196 k-points, spin-polarised): 3.7 to 4.4 min each on 16 vCPUs (Intel Xeon).", "r²SCAN single point with band energies, 3 runs (14 atoms, 8×8×8 k-mesh, spin-polarised): from 9 s (bands at 12 k-points) to 14 s (bands at 45 k-points) on 16 vCPUs (AMD EPYC), summing to 35 s.", "r²SCAN single point with density of states (14 atoms, 5×5×5 k-mesh, 10×10×10 k-mesh for the density of states, spin-polarised): 19 s on 16 vCPUs (Intel Xeon).", "r²SCAN+SOC single point with density of states (14 atoms, 5×5×5 k-mesh, 10×10×10 k-mesh for the density of states): 94 s on 16 vCPUs (Intel Xeon).", "Together these used 41 vCPU-hours."]}}